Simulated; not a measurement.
{"formula": "Cs2NaLaCl6", "space_group": "C2/m", "property": "effective masses", "method": {"name": "r²SCAN+rVV10 without spin–orbit coupling or phonons, as the bare bands' conductivity masses, averaged over each edge's carriers at 300 K", "program": "The DFT code and BoltzTraP2 26.3.1"}, "notes": ["A carrier's mass is the harmonic mean over directions.", "The distance to the next band is the least at one k-point, among the states within 0.1 eV of the edge.", "A density-of-states mass gives the effective density of states at 300 K, and can lie under the conductivity mass where a band isn't parabolic.", "Values are capped at 50 mₑ. A heavier mass is only rough, and the interpolation's noise can make it far too light.", "Coordinates of k are in the reciprocal axes of the conventional cell.", "The remaining notes are on the crystal's structure and ground state.", "The gap of a halide in r²SCAN+rVV10 is typically 25 to 35% too narrow, by our tests."], "caution": "Some of these results are doubtful; see the notes after them.", "structure": {"cell": {"a": 13.335, "b": 7.65, "c": 7.784, "beta": 125.64}, "sites": [["Cs", "4i", 0.2517, 0, 0.7534], ["Na", "2a", 0, 0, 0], ["La", "2d", 0, 0.5, 0.5], ["Cl", "4i", 0.2476, 0, 0.2964], ["Cl", "8j", 0.0252, 0.2472, 0.7764]], "relaxed_in": "r²SCAN+rVV10", "starting_structure": "a calculated one from the Alexandria database"}, "values": {"electron_mass_mₑ": "over 50", "electron_masses_by_direction_mₑ": {"along b": "over 50", "at 12° from the normal to the bc plane": "over 50", "at 12° from c": "over 50"}, "electron_density_of_states_mass_mₑ": 34, "effective_density_of_conduction_states_at_300_K_per_cm3": 4.9e+21, "conduction_bottom_at": "Γ", "distance_to_the_next_conduction_band_eV": 0.07, "hole_mass_mₑ": 3.1, "hole_masses_by_direction_mₑ": {"along b": 2.7, "at 2° from c": 3.0, "at 2° from the normal to the bc plane": 4.0}, "hole_density_of_states_mass_mₑ": 9.5, "effective_density_of_valence_states_at_300_K_per_cm3": 7.3e+20, "valence_top_at": "zone-boundary point k = (1, 0, 0)", "distance_to_the_next_valence_band_eV": 0.0}, "ground_state": {"method": "r²SCAN+rVV10", "program": "dft", "energy_above_hull_meV_per_atom": 16, "magnetic_order": "none"}, "notes_on_the_results": {"notes": ["Electrons, whose edge lies at Γ: 820 mₑ along b, 1000 at 12° from the normal to the bc plane and 1300 at 12° from c, with a harmonic mean of 1000. Their density-of-states mass, with all bands and valleys, is 33.7 mₑ. At the edge's own wavevector, the next band lies 0.11 eV higher. Among the states within 0.1 eV of the edge, that vertical distance falls to about 0.07 eV.", "The valence band comes within 0.02 eV of its top at Γ too."], "on_the_method": {"known_error": "We have no test on bands as narrow as its electrons' and holes', whose masses depend strongly on the functional, and whose real carriers often hop as small polarons."}}, "run_times": {"this_property": ["r²SCAN+rVV10 single point with band energies, 6 runs (10 atoms, 3×3×3 k-mesh): from 5 s (bands at 116 k-points) to 22 s (bands at 320 k-points) on 16 vCPUs (Intel Xeon), summing to 81 s.", "BoltzTraP2, band interpolation and Boltzmann transport (10 atoms, 18 bands, 703 irreducible k-points): 40 s on 4 vCPUs (AMD EPYC).", "Together these used 24 vCPU-minutes."]}}